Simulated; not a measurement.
{"fragment": "TaNI4", "formula": "TaNI4", "face": "ε-TaN(10-11)", "about": "Part of a network of reactions for the thermal atomic layer deposition of TaN on itself. The slab was cut from the crystal at rev-vdW-DF2's lattice (a = 5.210, c = 2.913 Å), and is 9.2 Å thick, with its lowest 58% of atoms held and N outermost. In rev-vdW-DF2 it had the lowest surface energy of 12 endings with the film's own formula, of 4 low-index faces that aren't polar, each in its smallest cell. In rev-vdW-DF2's tests of this slab with Cl, CO and an adatom, a finer k-mesh than the energies' moved an energy of adsorption by up to 0.02 eV (0.7%), a wider cell (where the site was the same) by 0.006 eV (0.3%), and more held layers by 0.03 eV (1.1%), where the percentages are of those energies' mean size. Vibrations are taken on a rigid slab, so by the reduced mass the stretch of a bond to one of its N, other than H's, can be a quarter or more too low. The film is taken to be this form of the crystal, though it may grow in another, or be amorphous.", "method": "Plane-wave PAW DFT. rev-vdW-DF2 made the structures and vibrations, from starts that learned potentials proposed, and r²SCAN+rVV10, optB88-vdW and RPBE are single points on those structures. optB88-vdW is close kin to rev-vdW-DF2, so their agreement shows little, and RPBE has no dispersion, so it binds large fragments too weakly. A star marks what is adsorbed. Each fragment is alone in its cell on a clean face, where a film that grows is crowded and rough. Energies are electronic, with no zero-point energy unless they say so. The slab is Ta48N48, with its lowest 56 atoms held, in a cell of 1.12 nm² by 27.5 Å, with a dipole correction. Its k-mesh is 2×2 shifted for structures and 3×3 shifted for energies, which are extrapolated from a Gaussian smearing of 0.2 eV. Each energy had a search for lower electronic states. rev-vdW-DF2's also tested for a magnet, and the other methods have spin only where it found one. Free molecules and solids were relaxed in rev-vdW-DF2 too, in cells and meshes of their own, and each method has one cutoff for them and the slab. Atoms count as bonded within 1.22 times the sum of their covalent radii plus 0.1 Å, and hollows of different stacking aren't told apart. Wavenumbers are with the slab held still, so by the reduced mass the stretch of a bond to one of its atoms is too low, by up to about half where that atom is much the lighter.", "search": "The learned potential PET-MAD relaxed 112 starts, which were made by docking it at random sites. It then tried 96 changes to the lowest. Another learned potential relaxed 144 more starts. DFT relaxed 2 of the proposed structures.", "known_errors": ["Against 9 binding energies of H, O and small molecules on Ru, Rh and Ir, derived from measurements, the mean absolute error was 0.33 eV (29% of the mean size) in rev-vdW-DF2, 0.49 (43%) in r²SCAN+rVV10, 0.33 (29%) in optB88-vdW and 0.29 (25%) in RPBE. In rev-vdW-DF2, all of them were too strong. RPBE's error is mostly that of NH₃ and two alkanes, which it binds too weakly or not at all. In rev-vdW-DF2, 7 differences between them of over 0.2 eV (0.61 on average) were 25% off, and 100% had the right sign. So rev-vdW-DF2 missed our pass mark (0.2 eV and 25%, with differences under 50% off and 85% right in sign). Trends between faces are barely tested. No measured case had a halogen, a precursor or a large ligand, or was on Mo or a compound.", "In all 26 whole reactions that were checked against tabulated enthalpies (of metal halides, carbonyls and RuO₄), all four methods put the way from the gaseous precursor to the film too far uphill, by a mean 1.6 to 1.9 eV a molecule (47% to 57% of the mean size). Their spread doesn't show this error, and how it's shared among the steps is unknown.", "A random 75 early fragments were searched again, about three times as hard and from another seed. In rev-vdW-DF2 that found a state over 0.1 eV lower (3% of a mean formation energy) in 6 of them, by at most 0.8 eV. The larger ones among them had had about 50 to 65 starts on PET-MAD, where later ones have 112."], "first_starts_that_became_something_else_on_PET-MAD": {"TaNI2* + 2 I*": 51, "TaNI3* + I*": 43, "TaNI* + 3 I*": 10}, "formation_energy_eV": {"reaction": "Ta(solid) + 4 HI(g) + NH3(g) → TaNI4* + 3.5 H2(g)", "rev-vdW-DF2": -8.92, "r²SCAN+rVV10": -9.54, "optB88-vdW": -9.39, "RPBE": -6.58, "range": "2.96 eV, 34% of their mean size (0.62 eV without RPBE)", "signs": "agree"}, "in_rev-vdW-DF2": {"bonded": "Ta to 1 N and 2 Ta; I to 2 Ta; I to 1 Ta (×2); N to 2 Ta", "bonds_to_the_slab_Å": {"Ta1–N(s)": [2.06], "Ta1–Ta(s)": [2.9, 2.91], "I2–Ta(s)": [2.81, 3.48], "I3–Ta(s)": [2.87], "I4–Ta(s)": [2.81], "N6–Ta(s)": [2.11, 2.15]}, "own_bonds_Å": {"Ta1–I2": 3.17, "Ta1–I3": 2.93, "Ta1–I4": 3.17, "Ta1–I5": 2.77, "Ta1–N6": 1.89}, "bader_charge_e": -1.4, "bader_charges_e": {"Ta1": 1.79, "I2": -0.46, "I3": -0.41, "I4": -0.42, "I5": -0.51, "N6": -1.4}, "work_function_eV": {"clean": 4.28, "with_it": 5.14}, "d_band_centre_of_the_bonded_atoms_when_clean_eV": 0.88, "largest_move_of_a_slab_atom_Å": 0.16, "wavenumbers_cm-1": "26 28 37 45 56 62 66 75 88 103 113 123 126 133 202 354 470 733", "poses_and_their_eV_above_it_on_the_structures_mesh": [["Ta to 1 N and 2 Ta; I to 2 Ta; I to 1 Ta (×2); N to 2 Ta", 0.0], ["Ta to 2 Ta; I to 1 Ta (×2); N to 3 Ta", 1.62]], "structure_Å": "Ta1 0.00 0.00 1.67; I2 2.63 1.76 1.94; I3 -2.61 1.24 2.16; I4 2.29 -2.15 2.06; I5 0.15 -0.20 4.42; N6 -0.92 -1.26 0.60; Ta(s) 1.34 0.23 -0.91; Ta(s) -1.93 0.30 -0.47; N(s) -0.17 1.30 0.08; Ta(s) 3.54 2.85 -0.48; Ta(s) 3.50 -2.33 -0.47; Ta(s) -0.56 -2.35 -1.17"}, "run_times": ["a search for a fragment's poses with the learned potential PET-MAD (102 atoms): 895 s on 16 vCPUs (AMD EPYC).", "relaxations with a learned potential, and not DFT (102 atoms): 34 s on one shared H100.", "rev-vdW-DF2 relaxation of a slab, 3 runs (96 to 102 atoms): 72 to 509 s each on 16 vCPUs (AMD EPYC).", "rev-vdW-DF2 single point on a slab, with a search for lower electronic states, 3 runs (96 to 102 atoms): 88 to 730 s each on 16 vCPUs (AMD EPYC, Intel Xeon).", "r²SCAN+rVV10 single point on a slab, with a search for lower electronic states, 2 runs (96 to 102 atoms): 280 to 455 s each on 16 vCPUs (AMD EPYC).", "optB88-vdW single point on a slab, with a search for lower electronic states, 2 runs (96 to 102 atoms): 127 to 142 s each on 16 vCPUs (AMD EPYC, Intel Xeon).", "RPBE single point on a slab, with a search for lower electronic states, 2 runs (96 to 102 atoms): 103 to 170 s each on 16 vCPUs (Intel Xeon).", "rev-vdW-DF2 force constants of an adsorbate by finite differences in the DFT code (102 atoms): 2,838 s on 16 vCPUs (Intel Xeon)."]}